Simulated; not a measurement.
{"property": "energy of a planar fault", "host": "GaAs", "host_structure": "wurtzite", "fault": "I2 stacking fault on (0 0 0 1)", "series": ["The I2 stacking fault on (0 0 0 1) in wurtzite crystals", "Planar faults in wurtzite GaAs"], "definition": "The energy is the excess over the perfect crystal, for each unit of the fault's area. A negative energy means that the faulted crystal lies below the perfect one.", "method": "r²SCAN, with plane waves and PAW, in a periodic cell of 32 atoms with no vacuum, and one fault in its 53 Å. The stacking defines the structure, so none was searched for. The atoms and the cell relaxed along the normal, keeping the threefold symmetry. The plane waves faded out smoothly about a cutoff of 390 eV, with Gaussian smearing of 0.01 eV, and energies are taken to zero width. It was relaxed on 7×7×1 (generalised) k-points, and its energy is on 12×12×1. The DFT code's search for lower electronic states ran on each final structure, and included magnetic ones. HSE06, PBEsol and LDA repeated it as single points on r²SCAN's structures, at 300, 300 and 300 eV. The structures were scaled by 0.998 for PBEsol and 0.989 for LDA, which brings the pure host to that functional's own volume. HSE06 took the coarser mesh, and its energies add r²SCAN's change from that to the finer one. TASK gave band edges alone. There is no spin–orbit coupling, and no vibration or temperature. Neighbours are listed out to 2.99 Å, or to 1.22 times the nearest one's distance if that is more.", "known_errors": "Against measured intrinsic, I2 and single Shockley faults in 20 semiconductors, the median error was 10% (6 mJ/m²) in r²SCAN, 11% in HSE06, 18% in PBEsol and 29% in LDA. r²SCAN missed by a factor of 1.7 to 4.6 in ZnO, where it was low, and in GaN, InN, BeO, ZnS and ZnSe, where it was high. Other stackings' energies weren't checked. Cells half as long again moved 14 faults' energies by 1.2 mJ/m² (0.5%) on average, and at most by 9 (2.5%).", "fault_energy_mJ_per_m2": {"r2SCAN": -55.6, "HSE06": -48.1, "PBEsol": -52.4, "LDA": -56.3}, "agreement": "The methods agree on the sign. They span 8.2, or 15% of their mean size.", "band_edges": {"about": "These are one-electron levels of the repeated cell, with no exciton. Each shift is from the perfect crystal's edge, aligned by the atoms' potentials midway between faults, and a narrowing over the gap means that the bands overlap. r²SCAN looked for the edges at the crystal's valleys and along lines of the plane's zone, and the other functionals took its best k-points, which are in the cell's first two reciprocal vectors. A share is a level's within 7 Å of a fault's middle, where 31% of the atoms lie. A level that the fault binds weakly or repels depends on the faults' spacing, and on the field that their steps of potential leave between them. A shift away from the gap comes from the repetition, and a lone fault has none. Against 12 measured falls of an exciton's energy at stacking faults, HSE06's narrowing had a median error of 23% (0.03 eV). It was within 15% for six of seven faults in 4H-SiC and 78% too large for the (4,1) fault, and 31 to 52% too small in GaN, ZnO and GaAs. Other boundaries' levels weren't checked. Cells half as long again moved five narrowings by 0.02 eV (14%) on average, and more than doubled 3C-SiC's, which is polar.", "HSE06": {"perfect_gap_eV": 1.354, "narrowing_eV": 0.002, "last_filled_level": {"shift_eV": -0.009, "share_near_a_fault": 0.17, "k_in_the_plane": [0.0, 0.0]}, "first_empty_level": {"shift_eV": -0.011, "share_near_a_fault": 0.34, "k_in_the_plane": [0.0, 0.0]}}, "r2SCAN": {"perfect_gap_eV": 0.964, "narrowing_eV": 0.003, "last_filled_level": {"shift_eV": -0.008, "share_near_a_fault": 0.17, "k_in_the_plane": [0.0, 0.0]}, "first_empty_level": {"shift_eV": -0.011, "share_near_a_fault": 0.34, "k_in_the_plane": [0.0, 0.0]}}, "TASK": {"perfect_gap_eV": 1.676, "narrowing_eV": 0.0, "last_filled_level": {"shift_eV": -0.008, "share_near_a_fault": 0.18, "k_in_the_plane": [0.0, 0.0]}, "first_empty_level": {"shift_eV": -0.007, "share_near_a_fault": 0.34, "k_in_the_plane": [0.0, 0.0]}}, "agreement_on_the_narrowing": "Every method is within 0.01 of zero."}, "rise_in_an_electron's_potential_energy_across_the_fault_towards_the_cation_face_eV": {"r2SCAN": 0.001, "HSE06": -0.004, "PBEsol": 0.003, "LDA": 0.006}, "at_the_fault_r2SCAN": {"energy_for_each_cell_of_the_plane_meV": -47.9, "area_of_that_cell_ang2": 13.82, "on_the_coarser_mesh_mJ_per_m2": -55.0, "expansion_along_the_normal_ang": -0.036, "before_relaxing_mJ_per_m2": -53.7, "layers_by_cubic_or_hexagonal_stacking": "hhhhhhhcchhhhhhh", "nearest_inequivalent_atoms": [{"element": "As", "height_ang": -3.69, "stacking": "hexagonal", "neighbours_ang": "3 Ga at 2.450, 1 Ga at 2.465", "bader_charge_e": -0.77}, {"element": "Ga", "height_ang": -2.87, "stacking": "cubic", "neighbours_ang": "4 As at 2.451", "bader_charge_e": 0.78}, {"element": "As", "height_ang": -0.41, "stacking": "cubic", "neighbours_ang": "3 Ga at 2.448, 1 Ga at 2.453", "bader_charge_e": -0.77}, {"element": "Ga", "height_ang": 0.41, "stacking": "cubic", "neighbours_ang": "3 As at 2.448, 1 As at 2.453", "bader_charge_e": 0.77}, {"element": "As", "height_ang": 2.86, "stacking": "cubic", "neighbours_ang": "4 Ga at 2.451", "bader_charge_e": -0.77}, {"element": "Ga", "height_ang": 3.69, "stacking": "hexagonal", "neighbours_ang": "3 As at 2.450, 1 As at 2.465", "bader_charge_e": 0.77}]}, "perfect_crystal_r2SCAN": {"space_group": "P6_3mc (186)", "unstrained_cell_to_which_the_indices_refer": {"a_ang": 3.994, "b_ang": 3.994, "c_ang": 6.589, "alpha": 90.0, "beta": 90.0, "gamma": 120.0}, "bulk_modulus_at_fixed_shape_and_sites_GPa": 72, "unstrained_gap_eV": 0.96, "atoms": [{"element": "As", "neighbours_ang": "3 Ga at 2.451, 1 Ga at 2.463", "bader_charge_e": -0.78}, {"element": "Ga", "neighbours_ang": "3 As at 2.451, 1 As at 2.463", "bader_charge_e": 0.78}]}, "structure_r2SCAN": {"space_group": "R3m (160)", "cell_ang": [[3.994, 0.0, 0.0], [1.997, 3.459, 0.0], [-1.997, -1.153, 52.675]], "atoms_ang": ["Ga 0.000 0.000 0.018", "As 0.000 0.000 2.481", "Ga 1.997 1.153 3.313", "As 1.997 1.153 5.776", "Ga 0.000 0.000 6.607", "As 0.000 0.000 9.070", "Ga 1.997 1.153 9.902", "As 1.997 1.153 12.365", "Ga 0.000 0.000 13.196", "As 0.000 0.000 15.659", "Ga 1.997 1.153 16.490", "As 1.997 1.153 18.954", "Ga 0.000 0.000 19.785", "As 0.000 0.000 22.250", "Ga 1.997 1.153 23.075", "As 1.997 1.153 25.528", "Ga 3.994 2.306 26.350", "As 3.994 2.306 28.803", "Ga 0.000 0.000 29.631", "As 0.000 0.000 32.096", "Ga 3.994 2.306 32.927", "As 3.994 2.306 35.390", "Ga 0.000 0.000 36.221", "As 0.000 0.000 38.685", "Ga 3.994 2.306 39.516", "As 3.994 2.306 41.979", "Ga 0.000 0.000 42.810", "As 0.000 0.000 45.273", "Ga 3.994 2.306 46.105", "As 3.994 2.306 48.568", "Ga 0.000 0.000 49.399", "As 0.000 0.000 51.862"]}, "run_times": ["r²SCAN relaxation of the perfect crystal, in the DFT code (4 atoms): 16 s on 8 vCPUs (AMD EPYC).", "r²SCAN relaxation of a fault, with single points of it and of the perfect crystal, in the DFT code (32 atoms): 435 s on 16 vCPUs (Intel Xeon).", "HSE06 single points on r²SCAN's structures, in the DFT code (32 atoms): 446 s on 16 vCPUs (AMD EPYC).", "PBEsol search for the perfect crystal's volume, in the DFT code (4 atoms): 12 s on 8 vCPUs (Intel Xeon).", "PBEsol single points on r²SCAN's structures, in the DFT code (32 atoms): 255 s on 16 vCPUs (AMD EPYC 9755).", "LDA search for the perfect crystal's volume, in the DFT code (4 atoms): 10 s on 8 vCPUs (Intel Xeon).", "LDA single points on r²SCAN's structures, in the DFT code (32 atoms): 401 s on 16 vCPUs (AMD EPYC).", "TASK single points on r²SCAN's structures, in the DFT code (32 atoms): 387 s on 16 vCPUs (Intel Xeon)."]}